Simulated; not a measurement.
{"formula": "GeSi", "crystal": "ordered SiGe", "space_group": "F-43m", "property": "how much a point defect lowers the lattice thermal conductivity", "of": {"defect": "Fe on Ge's site", "site": "4a (0, 0, 0)", "charge": -2, "unpaired_electrons": 2, "masses_amu": {"Fe": 55.8, "Ge": 72.6}, "1e20_per_cm3_as_percent_of_the_atoms": 0.21}, "method": {"programs": "VASP 6.6.1, with our own scripts for the relaxations and force constants", "steps": ["The defect's spin and starting structure were taken from a separate search of ours in VASP, among several structures. By that search's energies in r²SCAN, set against HSE06's band edges, this is its stable charge for Fermi levels from 0.99 to 1.09 eV above the valence-band top, in a gap of 1.09 eV.", "The aim was to relax it in r²SCAN in supercells of 64 and 216 sites, and in HSE06 and PBEsol in 64, in a uniform background charge, and to take its force constants from moving the nearby atoms by ±0.02 Å, for its scattering of phonons. The runs have a cutoff of 420 eV and one k-point, away from Γ, but for r²SCAN's relaxation in the small supercell, which has 4 symmetric ones."], "sites_in_the_supercells": {"small": 64, "large": 216}}, "no_result": "Its force constants in r²SCAN, in the small supercell, leave one distortion unstable, but relaxing along that gained under 1 meV. So either its well is too flat for these force constants to resolve, or the single k-point has softened it, and no harmonic scattering rates can be given.", "structure": {"host": {"cell_in_Å": {"r²SCAN": {"a": 5.553}, "HSE06": {"a": 5.546}, "PBEsol": {"a": 5.56}}, "sites_in_r²SCAN": [["Ge", "4a", 0.0, 0.0, 0.0], ["Si", "4c", 0.25, 0.25, 0.25]], "starting_structure": "a calculated one from the Materials Project"}}, "notes": ["VASP prints its BRMIX warning once in a charged cell's first, rough run, since that starts from neutral atoms' density. That one is harmless."], "run_times": ["r²SCAN relaxation in VASP, 3 runs (64 atoms): 1,156 to 1,609 s each on 32 vCPUs (AMD EPYC, Intel Xeon).", "r²SCAN relaxation in VASP, 2 runs (64 atoms): 114 to 199 s each on 16 vCPUs (AMD EPYC, Intel Xeon).", "r²SCAN force constants in VASP, 3 runs (64 atoms): 658 to 2,691 s each on 16 vCPUs (AMD EPYC, Intel Xeon).", "the change in the force constants, and the supercell's stability: 2 s on 4 vCPUs (AMD EPYC)."]}